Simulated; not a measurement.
{"formula": "NaPb2ScO6", "space_group": "R3", "property": "effective masses", "method": {"name": "r²SCAN without spin–orbit coupling or phonons, as the bare bands' conductivity masses, averaged over each edge's carriers at 300 K", "program": "The DFT code and BoltzTraP2 26.3.1", "known_error": "We have no test on bands as narrow as its holes', whose masses depend strongly on the functional, and whose real carriers often hop as small polarons, while in our tests the electrons' masses of 12 semiconductors were 8% off HSE06's."}, "notes": ["A carrier's mass is the harmonic mean over directions.", "The distance to the next band is the least at one k-point, among the states within 0.1 eV of the edge.", "Coordinates of k are in the reciprocal axes of the conventional cell.", "The remaining notes are on the crystal's structure and ground state.", "The gap in r²SCAN is typically 20 to 30% too narrow, by our tests."], "caution": "Some of these results are doubtful; see the notes after them.", "values": {"electron_mass_mₑ": 0.44, "electron_masses_by_direction_mₑ": {"in the ab plane": 0.47, "along c": 0.39}, "electron_density_of_states_mass_mₑ": 0.43, "effective_density_of_conduction_states_at_300_K_per_cm3": 7e+18, "conduction_bottom_at": "Γ", "distance_to_the_next_conduction_band_eV": 3.0, "hole_mass_mₑ": 6.0, "hole_masses_by_direction_mₑ": {"in the ab plane": 6.0, "along c": 5.9}, "hole_density_of_states_mass_mₑ": 16, "effective_density_of_valence_states_at_300_K_per_cm3": 1.7e+21, "valence_top_at": "near k = (0.56, −0.39, 1.11)", "distance_to_the_next_valence_band_eV": 0.0}, "structure": {"cell": {"a": 5.586, "c": 14.742}, "sites": [["Na", "3a", 0, 0, 0], ["Pb", "3a", 0, 0, 0.2184], ["Pb", "3a", 0, 0, 0.7211], ["Sc", "3a", 0, 0, 0.5104], ["O", "9b", 0.0024, 0.3141, 0.1195], ["O", "9b", 0.0682, 0.6932, 0.2784]], "relaxed_in": "r²SCAN", "starting_structure": "a calculated one from the Alexandria database"}, "ground_state": {"method": "r²SCAN", "program": "dft", "energy_above_hull_meV_per_atom": 32, "magnetic_order": "none"}, "notes_on_the_results": {"notes": ["HSE06 puts the valence top near k = (0, 0, 0.6), so the holes' masses may differ from these."]}, "run_times": {"this_property": ["r²SCAN single point with band energies, 2 runs (10 atoms, 4×4×4 k-mesh): 9 s (bands at 1 k-point) and 19 s (bands at 74 k-points) on 4 vCPUs (Intel Xeon).", "r²SCAN single point with band energies, 4 runs (10 atoms, 4×4×4 k-mesh): from 13 s to 19 s (both of those: bands at 320 k-points) on 16 vCPUs (Intel Xeon), summing to 62 s.", "BoltzTraP2, band interpolation and Boltzmann transport (10 atoms, 6 bands, 610 irreducible k-points): 13 s on 4 vCPUs (Intel Xeon).", "Together these used 19 vCPU-minutes."]}}